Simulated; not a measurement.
{"material": "amorphous Si₀.₆Ta₀.₄O₁.₈₉N₀.₂₁ on 4H-SiC", "family": "amorphous insulators on GaN and silicon carbide", "design": {"channel": "4H-SiC", "host": "Si", "guest": "Ta", "share": 0.4, "nitrogen": 0.1}, "what": "one periodic stack of amorphous Si₀.₆Ta₀.₄O₁.₈₉N₀.₂₁ and 4H-SiC(0001), with two interfaces", "formula": "Ta14C120H24N8O77Si141", "method": "Quenched from the melt with the learned potential PET-MAD, and partly relaxed in r²SCAN with the channel's inner planes held. The barriers use this stack's line-up, HSE06 edges for the channel, and dielectric-dependent PBE0 edges for the vibrating glass. The channel is two mirrored halves, whose backs are capped with hydrogen and face each other across a gap.", "check_against_measurements": {"summary": "Barriers for holes were compared with 18 photoemission values from three groups, mostly of simple oxides on GaN. A change of insulator within one group's values was 0.63 eV off, against 1.03 eV for predicting no change, but among the metal oxides alone it was hardly better than predicting no change. Barriers for electrons failed the same check (1.6 eV off, no better than no change), and oxynitrides, the interface's own dipole and the other properties are unchecked.", "properties": {"barrier for holes": {"bar": "missed, with an error in a change of 0.63 eV, where 0.5 was allowed and predicting no change gives 1.03", "least_change_taken_as_resolved": "0.65 eV"}}, "failed": {"barrier for electrons": "an error in a change of 1.63 eV, against a bar of 0.50 and 1.60 for predicting no change"}}, "known_limit": "Against 12 measured cases on GaN and SiC, ten of this method's conduction edges were within about 0.8 eV, as often high as low. MgO's was about 3 eV too low, and that of an oxide of Al and Ti 1.5 eV too high. So a change in the barrier for electrons between insulators was no better than predicting none.", "caveats": ["By our own rule, a cell is partly crystallised if its cations' strongest Bragg peak is over half a perfect crystal's. Glassy ones have 0.15 to 0.4 of it, and some lie between.", "The hybrid's gaps of these glasses can miss those of real films by about 2 eV either way. Silica's is 9.9 eV against a measured 8.9 (Afanas'ev and Stesmans, 2000), and MgO's barriers on GaN are 2.3 eV for holes and 0.1 for electrons, against a measured 1.2 and 2.8 (Supardan and colleagues, 2019)."], "against_photoemission": "This very pair wasn't compared. In the check's SiO₂ on 4H-SiC, the insulator's conduction edge over the channel's valence edge is 0.13 eV above one group's measured value, and the barrier for holes is 0.88 eV above one group's measured value. Nitrogen moves the valence edge, and this design may miss by another amount.", "quench_ps": 13.8, "partly_crystallised": false, "strongest_bragg_peak_of_the_cations": 0.196, "barriers_ev": {"electrons": 0.633, "holes": 2.522}, "r2scan_gap_at_one_k_point_ev": 1.802, "largest_force_left_ev_angstrom": 0.041, "structure_from_learned_potential": {"lattice_angstrom": [[9.228, 5.328, 0.0], [-9.228, 5.328, 0.0], [0.0, 0.0, 46.855]], "sites_fractional": [["Si", 0.9963, 0.501, 0.586], ["Si", 0.1689, 0.8384, 0.5854], ["Si", 0.0019, 0.0095, 0.5843], ["Si", 0.1679, 0.3387, 0.5845], ["Si", 0.3346, 0.6742, 0.585], ["Si", 0.3294, 0.1708, 0.5861], ["Si", 0.5005, 0.5042, 0.5863], ["Si", 0.6683, 0.8417, 0.5848], ["Si", 0.5015, 0.0063, 0.5831], ["Si", 0.6708, 0.3374, 0.5854], ["Si", 0.8384, 0.6746, 0.5872], ["Si", 0.8317, 0.1728, 0.5836], ["C", 0.1647, 0.6687, 0.5721], ["C", 0.3331, 0.0061, 0.5714], ["C", 0.1681, 0.1728, 0.5705], ["C", 0.3349, 0.5063, 0.5724], ["C", 0.5012, 0.8377, 0.5708], ["C", 0.5002, 0.3362, 0.5733], ["C", 0.6679, 0.6718, 0.5732], ["C", 0.8341, 0.0056, 0.5709], ["C", 0.6666, 0.1709, 0.5703], ["C", 0.8341, 0.5058, 0.5718], ["C", 0.0035, 0.8412, 0.5724], ["C", 0.0008, 0.3375, 0.5715], ["Si", 0.1658, 0.6667, 0.5316], ["Si", 0.3328, 0.0013, 0.5312], ["Si", 0.1669, 0.1674, 0.5308], ["Si", 0.3337, 0.5013, 0.5315], ["Si", 0.5003, 0.8337, 0.5309], ["Si", 0.5, 0.3337, 0.532], ["Si", 0.6668, 0.6673, 0.532], ["Si", 0.8334, 0.0008, 0.5309], ["Si", 0.6666, 0.1674, 0.5306], ["Si", 0.8336, 0.5013, 0.5317], ["Si", 0.0007, 0.8345, 0.5317], ["Si", 0.0002, 0.3341, 0.5312], ["C", 0.1667, 0.5, 0.5178], ["C", 0.3333, 0.8333, 0.5178], ["C", 0.1667, 1.0, 0.5178], ["C", 0.3333, 0.3333, 0.5178], ["C", 0.5, 0.6667, 0.5178], ["C", 0.5, 0.1667, 0.5178], ["C", 0.6667, 0.5, 0.5178], ["C", 0.8333, 0.8333, 0.5178], ["C", 0.6667, 1.0, 0.5178], ["C", 0.8333, 0.3333, 0.5178], ["C", 0.0, 0.6667, 0.5178], ["C", 0.0, 0.1667, 0.5178], ["Si", 0.1667, 0.5, 0.4774], ["Si", 0.3333, 0.8333, 0.4774], ["Si", 0.1667, 1.0, 0.4774], ["Si", 0.3333, 0.3333, 0.4774], ["Si", 0.5, 0.6667, 0.4774], ["Si", 0.5, 0.1667, 0.4774], ["Si", 0.6667, 0.5, 0.4774], ["Si", 0.8333, 0.8333, 0.4774], ["Si", 0.6667, 1.0, 0.4774], ["Si", 0.8333, 0.3333, 0.4774], ["Si", 0.0, 0.6667, 0.4774], ["Si", 0.0, 0.1667, 0.4774], ["C", 0.1667, 0.6667, 0.4639], ["C", 0.3333, 0.0, 0.4639], ["C", 0.1667, 0.1667, 0.4639], ["C", 0.3333, 0.5, 0.4639], ["C", 0.5, 0.8333, 0.4639], ["C", 0.5, 0.3333, 0.4639], ["C", 0.6667, 0.6667, 0.4639], ["C", 0.8333, 0.0, 0.4639], ["C", 0.6667, 0.1667, 0.4639], ["C", 0.8333, 0.5, 0.4639], ["C", 0.0, 0.8333, 0.4639], ["C", 0.0, 0.3333, 0.4639], ["Si", 0.1667, 0.6667, 0.4236], ["Si", 0.3333, 0.0, 0.4236], ["Si", 0.1667, 0.1667, 0.4236], ["Si", 0.3333, 0.5, 0.4236], ["Si", 0.5, 0.8333, 0.4236], ["Si", 0.5, 0.3333, 0.4236], ["Si", 0.6667, 0.6667, 0.4236], ["Si", 0.8333, 0.0, 0.4236], ["Si", 0.6667, 0.1667, 0.4236], ["Si", 0.8333, 0.5, 0.4236], ["Si", 0.0, 0.8333, 0.4236], ["Si", 0.0, 0.3333, 0.4236], ["C", 1.0, 0.5, 0.4103], ["C", 0.1667, 0.8333, 0.4103], ["C", 0.0, 0.0, 0.4103], ["C", 0.1667, 0.3333, 0.4103], ["C", 0.3333, 0.6667, 0.4103], ["C", 0.3333, 0.1667, 0.4103], ["C", 0.5, 0.5, 0.4103], ["C", 0.6667, 0.8333, 0.4103], ["C", 0.5, 1.0, 0.4103], ["C", 0.6667, 0.3333, 0.4103], ["C", 0.8333, 0.6667, 0.4103], ["C", 0.8333, 0.1667, 0.4103], ["Si", 1.0, 0.5, 0.3699], ["Si", 0.1667, 0.8333, 0.3699], ["Si", 0.0, 0.0, 0.3699], ["Si", 0.1667, 0.3333, 0.3699], ["Si", 0.3333, 0.6667, 0.3699], ["Si", 0.3333, 0.1667, 0.3699], ["Si", 0.5, 0.5, 0.3699], ["Si", 0.6667, 0.8333, 0.3699], ["Si", 0.5, 1.0, 0.3699], ["Si", 0.6667, 0.3333, 0.3699], ["Si", 0.8333, 0.6667, 0.3699], ["Si", 0.8333, 0.1667, 0.3699], ["C", 0.1667, 0.6667, 0.3565], ["C", 0.3333, 0.0, 0.3565], ["C", 0.1667, 0.1667, 0.3565], ["C", 0.3333, 0.5, 0.3565], ["C", 0.5, 0.8333, 0.3565], ["C", 0.5, 0.3333, 0.3565], ["C", 0.6667, 0.6667, 0.3565], ["C", 0.8333, 0.0, 0.3565], ["C", 0.6667, 0.1667, 0.3565], ["C", 0.8333, 0.5, 0.3565], ["C", 0.0, 0.8333, 0.3565], ["C", 0.0, 0.3333, 0.3565], ["H", 0.1667, 0.6667, 0.3336], ["H", 0.3333, 0.0, 0.3336], ["H", 0.1667, 0.1667, 0.3336], ["H", 0.3333, 0.5, 0.3336], ["H", 0.5, 0.8333, 0.3336], ["H", 0.5, 0.3333, 0.3336], ["H", 0.6667, 0.6667, 0.3336], ["H", 0.8333, 0.0, 0.3336], ["H", 0.6667, 0.1667, 0.3336], ["H", 0.8333, 0.5, 0.3336], ["H", 0.0, 0.8333, 0.3336], ["H", 0.0, 0.3333, 0.3336], ["Si", 0.0088, 0.5034, 0.9987], ["Si", 0.1656, 0.8368, 0.0003], ["Si", 0.9952, 0.9938, 0.9996], ["Si", 0.1686, 0.3335, 0.9993], ["Si", 0.3369, 0.6698, 0.0017], ["Si", 0.3382, 0.1687, 0.9993], ["Si", 0.4998, 0.5089, 0.0013], ["Si", 0.6685, 0.8367, 0.9985], ["Si", 0.5011, 0.9996, 0.0029], ["Si", 0.6675, 0.3322, 0.0021], ["Si", 0.8285, 0.66, 0.9972], ["Si", 0.8308, 0.1663, 0.0001], ["C", 0.1696, 0.6715, 0.0134], ["C", 0.3337, 0.002, 0.0138], ["C", 0.1666, 0.1627, 0.0115], ["C", 0.3315, 0.5003, 0.0148], ["C", 0.504, 0.8341, 0.0143], ["C", 0.5003, 0.3376, 0.0132], ["C", 0.6703, 0.671, 0.0134], ["C", 0.8335, 0.0008, 0.0129], ["C", 0.6671, 0.167, 0.0152], ["C", 0.8372, 0.5003, 0.0119], ["C", 0.9949, 0.8282, 0.0129], ["C", 0.0001, 0.3328, 0.0127], ["Si", 0.1669, 0.6674, 0.0537], ["Si", 0.3329, 0.0004, 0.0539], ["Si", 0.1666, 0.1657, 0.053], ["Si", 0.3328, 0.4999, 0.0542], ["Si", 0.5013, 0.833, 0.0541], ["Si", 0.4995, 0.334, 0.0537], ["Si", 0.668, 0.6682, 0.0534], ["Si", 0.8331, 0.9997, 0.0534], ["Si", 0.6672, 0.1669, 0.0546], ["Si", 0.8347, 0.5009, 0.0531], ["Si", 0.9982, 0.8317, 0.0533], ["Si", 1.0, 0.3334, 0.0532], ["C", 0.1667, 0.5, 0.0671], ["C", 0.3333, 0.8333, 0.0671], ["C", 0.1667, 1.0, 0.0671], ["C", 0.3333, 0.3333, 0.0671], ["C", 0.5, 0.6667, 0.0671], ["C", 0.5, 0.1667, 0.0671], ["C", 0.6667, 0.5, 0.0671], ["C", 0.8333, 0.8333, 0.0671], ["C", 0.6667, 1.0, 0.0671], ["C", 0.8333, 0.3333, 0.0671], ["C", 0.0, 0.6667, 0.0671], ["C", 0.0, 0.1667, 0.0671], ["Si", 0.1667, 0.5, 0.1075], ["Si", 0.3333, 0.8333, 0.1075], ["Si", 0.1667, 1.0, 0.1075], ["Si", 0.3333, 0.3333, 0.1075], ["Si", 0.5, 0.6667, 0.1075], ["Si", 0.5, 0.1667, 0.1075], ["Si", 0.6667, 0.5, 0.1075], ["Si", 0.8333, 0.8333, 0.1075], ["Si", 0.6667, 1.0, 0.1075], ["Si", 0.8333, 0.3333, 0.1075], ["Si", 0.0, 0.6667, 0.1075], ["Si", 0.0, 0.1667, 0.1075], ["C", 0.1667, 0.6667, 0.1209], ["C", 0.3333, 0.0, 0.1209], ["C", 0.1667, 0.1667, 0.1209], ["C", 0.3333, 0.5, 0.1209], ["C", 0.5, 0.8333, 0.1209], ["C", 0.5, 0.3333, 0.1209], ["C", 0.6667, 0.6667, 0.1209], ["C", 0.8333, 0.0, 0.1209], ["C", 0.6667, 0.1667, 0.1209], ["C", 0.8333, 0.5, 0.1209], ["C", 0.0, 0.8333, 0.1209], ["C", 0.0, 0.3333, 0.1209], ["Si", 0.1667, 0.6667, 0.1612], ["Si", 0.3333, 0.0, 0.1612], ["Si", 0.1667, 0.1667, 0.1612], ["Si", 0.3333, 0.5, 0.1612], ["Si", 0.5, 0.8333, 0.1612], ["Si", 0.5, 0.3333, 0.1612], ["Si", 0.6667, 0.6667, 0.1612], ["Si", 0.8333, 0.0, 0.1612], ["Si", 0.6667, 0.1667, 0.1612], ["Si", 0.8333, 0.5, 0.1612], ["Si", 0.0, 0.8333, 0.1612], ["Si", 0.0, 0.3333, 0.1612], ["C", 1.0, 0.5, 0.1745], ["C", 0.1667, 0.8333, 0.1745], ["C", 0.0, 0.0, 0.1745], ["C", 0.1667, 0.3333, 0.1745], ["C", 0.3333, 0.6667, 0.1745], ["C", 0.3333, 0.1667, 0.1745], ["C", 0.5, 0.5, 0.1745], ["C", 0.6667, 0.8333, 0.1745], ["C", 0.5, 1.0, 0.1745], ["C", 0.6667, 0.3333, 0.1745], ["C", 0.8333, 0.6667, 0.1745], ["C", 0.8333, 0.1667, 0.1745], ["Si", 1.0, 0.5, 0.2149], ["Si", 0.1667, 0.8333, 0.2149], ["Si", 0.0, 0.0, 0.2149], ["Si", 0.1667, 0.3333, 0.2149], ["Si", 0.3333, 0.6667, 0.2149], ["Si", 0.3333, 0.1667, 0.2149], ["Si", 0.5, 0.5, 0.2149], ["Si", 0.6667, 0.8333, 0.2149], ["Si", 0.5, 1.0, 0.2149], ["Si", 0.6667, 0.3333, 0.2149], ["Si", 0.8333, 0.6667, 0.2149], ["Si", 0.8333, 0.1667, 0.2149], ["C", 0.1667, 0.6667, 0.2284], ["C", 0.3333, 0.0, 0.2284], ["C", 0.1667, 0.1667, 0.2284], ["C", 0.3333, 0.5, 0.2284], ["C", 0.5, 0.8333, 0.2284], ["C", 0.5, 0.3333, 0.2284], ["C", 0.6667, 0.6667, 0.2284], ["C", 0.8333, 0.0, 0.2284], ["C", 0.6667, 0.1667, 0.2284], ["C", 0.8333, 0.5, 0.2284], ["C", 0.0, 0.8333, 0.2284], ["C", 0.0, 0.3333, 0.2284], ["H", 0.1667, 0.6667, 0.2512], ["H", 0.3333, 0.0, 0.2512], ["H", 0.1667, 0.1667, 0.2512], ["H", 0.3333, 0.5, 0.2512], ["H", 0.5, 0.8333, 0.2512], ["H", 0.5, 0.3333, 0.2512], ["H", 0.6667, 0.6667, 0.2512], ["H", 0.8333, 0.0, 0.2512], ["H", 0.6667, 0.1667, 0.2512], ["H", 0.8333, 0.5, 0.2512], ["H", 0.0, 0.8333, 0.2512], ["H", 0.0, 0.3333, 0.2512], ["O", 0.822, 0.1751, 0.6188], ["O", 0.0092, 0.3475, 0.7707], ["O", 0.6521, 0.8934, 0.8086], ["Si", 0.3482, 0.8523, 0.6315], ["O", 0.7877, 0.169, 0.9096], ["N", 0.9543, 0.8652, 0.9166], ["O", 0.6236, 0.6287, 0.6688], ["Si", 0.518, 0.2552, 0.9457], ["O", 0.1738, 0.7264, 0.702], ["Ta", 0.8313, 0.3414, 0.6481], ["O", 0.8887, 0.1862, 0.6675], ["N", 0.8104, 0.6563, 0.9598], ["Si", 0.8278, 0.8201, 0.9449], ["Si", 0.9093, 0.3748, 0.7477], ["N", 0.1815, 0.3478, 0.9635], ["O", 0.1389, 0.9354, 0.8628], ["O", 0.462, 0.0078, 0.8722], ["Si", 0.932, 0.2868, 0.893], ["O", 0.8938, 0.2626, 0.7223], ["Ta", 0.5986, 0.1341, 0.8464], ["N", 0.0085, 0.0447, 0.6212], ["O", 0.3517, 0.7391, 0.8195], ["O", 0.5156, 0.8867, 0.9149], ["Si", 0.5186, 0.6644, 0.9445], ["O", 0.6617, 0.677, 0.922], ["Si", 0.5498, 0.6075, 0.7511], ["O", 0.3525, 0.6738, 0.9669], ["N", 0.6703, 0.8374, 0.9594], ["O", 0.6848, 0.8738, 0.6199], ["O", 0.5498, 0.4, 0.9293], ["O", 0.4095, 0.7286, 0.7056], ["Ta", 0.1406, 0.9458, 0.9314], ["O", 0.4807, 0.1944, 0.7528], ["Si", 0.7909, 0.4605, 0.8721], ["O", 0.2342, 0.2464, 0.8519], ["O", 0.4907, 0.499, 0.6209], ["O", 0.7903, 0.5179, 0.9044], ["O", 0.4053, 0.9785, 0.7156], ["O", 0.9768, 0.5334, 0.7331], ["O", 0.3738, 0.8772, 0.6647], ["O", 0.517, 0.0516, 0.8133], ["O", 0.9733, 0.9655, 0.9643], ["O", 0.5417, 0.1493, 0.9249], ["O", 0.0457, 0.5202, 0.9647], ["O", 0.8951, 0.3882, 0.8723], ["O", 0.4721, 0.3449, 0.6683], ["Ta", 0.8449, 0.025, 0.8185], ["Si", 0.1919, 0.3427, 0.8301], ["O", 0.9227, 0.9377, 0.8425], ["O", 0.0556, 0.8262, 0.8026], ["O", 0.5043, 0.5394, 0.9673], ["Ta", 0.6452, 0.0518, 0.938], ["O", 0.7516, 0.478, 0.663], ["Si", 0.1675, 0.1898, 0.6352], ["O", 0.3617, 0.1719, 0.9634], ["O", 0.0249, 0.2219, 0.8205], ["O", 0.8026, 0.1484, 0.9657], ["O", 0.1755, 0.3317, 0.6196], ["O", 0.6874, 0.3256, 0.6193], ["O", 0.9322, 0.6927, 0.693], ["O", 0.4882, 0.9938, 0.6178], ["Si", 0.4405, 0.0271, 0.7487], ["Ta", 0.0342, 0.2421, 0.7005], ["O", 0.11, 0.6723, 0.844], ["O", 0.586, 0.4822, 0.7631], ["Ta", 0.192, 0.4955, 0.9426], ["O", 0.2544, 0.88, 0.9112], ["O", 0.4433, 0.5271, 0.7245], ["O", 0.3818, 0.5837, 0.9228], ["O", 0.4794, 0.6888, 0.7706], ["Si", 0.3416, 0.8304, 0.6974], ["O", 0.1986, 0.8443, 0.6202], ["Ta", 0.0146, 0.7766, 0.8404], ["O", 0.7619, 0.1143, 0.8439], ["Ta", 0.8911, 0.9183, 0.7447], ["O", 0.8449, 0.8892, 0.6686], ["N", 0.856, 0.6924, 0.6227], ["O", 0.9695, 0.468, 0.6776], ["O", 0.0453, 0.8827, 0.75], ["N", 0.9083, 0.0345, 0.778], ["O", 0.1888, 0.0974, 0.7841], ["Si", 0.1657, 0.9367, 0.7767], ["O", 0.143, 0.2332, 0.7366], ["O", 0.1751, 0.4427, 0.7067], ["O", 0.356, 0.5134, 0.6685], ["O", 0.5693, 0.9924, 0.7587], ["O", 0.2069, 0.1256, 0.9083], ["Ta", 0.1022, 0.0914, 0.8747], ["O", 0.5096, 0.9983, 0.9686], ["Si", 0.0096, 0.5983, 0.7007], ["Ta", 0.8203, 0.6954, 0.6608], ["O", 0.066, 0.4041, 0.9113], ["O", 0.6564, 0.3188, 0.9675], ["O", 0.3232, 0.7237, 0.8765], ["O", 0.2086, 0.4829, 0.8465], ["O", 0.8416, 0.6061, 0.8522], ["Si", 0.3464, 0.5558, 0.7013], ["O", 0.266, 0.3761, 0.799], ["O", 0.6349, 0.3889, 0.7143], ["O", 0.3428, 0.7041, 0.6198], ["O", 0.9888, 0.1792, 0.8803], ["N", 0.3091, 0.91, 0.7721], ["Si", 0.616, 0.3482, 0.6807], ["O", 0.9237, 0.0331, 0.7138], ["O", 0.657, 0.2256, 0.6727], ["O", 0.1611, 0.8599, 0.9658], ["O", 0.2995, 0.1703, 0.6213], ["O", 0.9771, 0.4739, 0.6205], ["O", 0.7113, 0.7468, 0.7434], ["Si", 0.3844, 0.8717, 0.8946], ["Ta", 0.4737, 0.8508, 0.7882], ["Si", 0.706, 0.5505, 0.9298], ["O", 0.1424, 0.1996, 0.6692], ["Si", 0.6157, 0.3581, 0.7482], ["O", 0.6431, 0.3279, 0.8574], ["Ta", 0.8412, 0.0159, 0.6422], ["Si", 0.483, 0.4926, 0.6551], ["O", 0.7566, 0.353, 0.7613], ["Ta", 0.1092, 0.2302, 0.7747], ["Si", 0.2525, 0.6526, 0.8462]]}, "structure_after_r2scan": {"lattice_angstrom": [[9.228, 5.328, 0.0], [-9.228, 5.328, 0.0], [0.0, 0.0, 46.855]], "sites_fractional": [["Si", 0.9949, 0.4969, 0.5858], ["Si", 0.1688, 0.8346, 0.5855], ["Si", 0.0004, 0.0052, 0.5838], ["Si", 0.1666, 0.3346, 0.5844], ["Si", 0.3335, 0.6699, 0.5844], ["Si", 0.328, 0.1667, 0.5856], ["Si", 0.499, 0.5003, 0.5858], ["Si", 0.6662, 0.8373, 0.5842], ["Si", 0.5001, 0.0023, 0.583], ["Si", 0.6688, 0.3333, 0.5848], ["Si", 0.8365, 0.6699, 0.5871], ["Si", 0.8304, 0.1685, 0.5833], ["C", 0.1633, 0.6649, 0.5721], ["C", 0.3322, 0.0029, 0.5714], ["C", 0.1667, 0.1694, 0.5703], ["C", 0.3335, 0.5024, 0.5722], ["C", 0.5001, 0.8346, 0.5705], ["C", 0.499, 0.333, 0.573], ["C", 0.6665, 0.6681, 0.573], ["C", 0.8327, 0.0019, 0.5707], ["C", 0.6654, 0.1671, 0.5702], ["C", 0.8328, 0.5024, 0.5717], ["C", 0.0025, 0.8371, 0.5726], ["C", 0.9999, 0.334, 0.5715], ["Si", 0.1653, 0.6659, 0.5316], ["Si", 0.3327, 0.0008, 0.5312], ["Si", 0.1667, 0.1669, 0.5307], ["Si", 0.3334, 0.5006, 0.5315], ["Si", 0.5002, 0.8332, 0.5308], ["Si", 0.4997, 0.3329, 0.5318], ["Si", 0.6666, 0.6666, 0.5319], ["Si", 0.8332, 0.0003, 0.5307], ["Si", 0.6663, 0.1665, 0.5306], ["Si", 0.8334, 0.5008, 0.5316], ["Si", 0.0008, 0.8338, 0.5317], ["Si", 0.0001, 0.3335, 0.5312], ["C", 0.1667, 0.5, 0.5178], ["C", 0.3333, 0.8333, 0.5178], ["C", 0.1667, 1.0, 0.5178], ["C", 0.3333, 0.3333, 0.5178], ["C", 0.5, 0.6667, 0.5178], ["C", 0.5, 0.1667, 0.5178], ["C", 0.6667, 0.5, 0.5178], ["C", 0.8333, 0.8333, 0.5178], ["C", 0.6667, 1.0, 0.5178], ["C", 0.8333, 0.3333, 0.5178], ["C", 0.0, 0.6667, 0.5178], ["C", 0.0, 0.1667, 0.5178], ["Si", 0.1667, 0.5, 0.4774], ["Si", 0.3333, 0.8333, 0.4774], ["Si", 0.1667, 1.0, 0.4774], ["Si", 0.3333, 0.3333, 0.4774], ["Si", 0.5, 0.6667, 0.4774], ["Si", 0.5, 0.1667, 0.4774], ["Si", 0.6667, 0.5, 0.4774], ["Si", 0.8333, 0.8333, 0.4774], ["Si", 0.6667, 1.0, 0.4774], ["Si", 0.8333, 0.3333, 0.4774], ["Si", 0.0, 0.6667, 0.4774], ["Si", 0.0, 0.1667, 0.4774], ["C", 0.1667, 0.6667, 0.4639], ["C", 0.3333, 0.0, 0.4639], ["C", 0.1667, 0.1667, 0.4639], ["C", 0.3333, 0.5, 0.4639], ["C", 0.5, 0.8333, 0.4639], ["C", 0.5, 0.3333, 0.4639], ["C", 0.6667, 0.6667, 0.4639], ["C", 0.8333, 0.0, 0.4639], ["C", 0.6667, 0.1667, 0.4639], ["C", 0.8333, 0.5, 0.4639], ["C", 0.0, 0.8333, 0.4639], ["C", 0.0, 0.3333, 0.4639], ["Si", 0.1667, 0.6667, 0.4236], ["Si", 0.3333, 0.0, 0.4236], ["Si", 0.1667, 0.1667, 0.4236], ["Si", 0.3333, 0.5, 0.4236], ["Si", 0.5, 0.8333, 0.4236], ["Si", 0.5, 0.3333, 0.4236], ["Si", 0.6667, 0.6667, 0.4236], ["Si", 0.8333, 0.0, 0.4236], ["Si", 0.6667, 0.1667, 0.4236], ["Si", 0.8333, 0.5, 0.4236], ["Si", 0.0, 0.8333, 0.4236], ["Si", 0.0, 0.3333, 0.4236], ["C", 1.0, 0.5, 0.4103], ["C", 0.1667, 0.8333, 0.4103], ["C", 0.0, 0.0, 0.4103], ["C", 0.1667, 0.3333, 0.4103], ["C", 0.3333, 0.6667, 0.4103], ["C", 0.3333, 0.1667, 0.4103], ["C", 0.5, 0.5, 0.4103], ["C", 0.6667, 0.8333, 0.4103], ["C", 0.5, 1.0, 0.4103], ["C", 0.6667, 0.3333, 0.4103], ["C", 0.8333, 0.6667, 0.4103], ["C", 0.8333, 0.1667, 0.4103], ["Si", 1.0, 0.5, 0.3699], ["Si", 0.1667, 0.8333, 0.3699], ["Si", 0.0, 0.0, 0.3699], ["Si", 0.1667, 0.3333, 0.3699], ["Si", 0.3333, 0.6667, 0.3699], ["Si", 0.3333, 0.1667, 0.3699], ["Si", 0.5, 0.5, 0.3699], ["Si", 0.6667, 0.8333, 0.3699], ["Si", 0.5, 1.0, 0.3699], ["Si", 0.6667, 0.3333, 0.3699], ["Si", 0.8333, 0.6667, 0.3699], ["Si", 0.8333, 0.1667, 0.3699], ["C", 0.1667, 0.6667, 0.3565], ["C", 0.3333, 0.0, 0.3565], ["C", 0.1667, 0.1667, 0.3565], ["C", 0.3333, 0.5, 0.3565], ["C", 0.5, 0.8333, 0.3565], ["C", 0.5, 0.3333, 0.3565], ["C", 0.6667, 0.6667, 0.3565], ["C", 0.8333, 0.0, 0.3565], ["C", 0.6667, 0.1667, 0.3565], ["C", 0.8333, 0.5, 0.3565], ["C", 0.0, 0.8333, 0.3565], ["C", 0.0, 0.3333, 0.3565], ["H", 0.1667, 0.6667, 0.3336], ["H", 0.3333, 0.0, 0.3336], ["H", 0.1667, 0.1667, 0.3336], ["H", 0.3333, 0.5, 0.3336], ["H", 0.5, 0.8333, 0.3336], ["H", 0.5, 0.3333, 0.3336], ["H", 0.6667, 0.6667, 0.3336], ["H", 0.8333, 0.0, 0.3336], ["H", 0.6667, 0.1667, 0.3336], ["H", 0.8333, 0.5, 0.3336], ["H", 0.0, 0.8333, 0.3336], ["H", 0.0, 0.3333, 0.3336], ["Si", 0.0085, 0.5009, 0.9987], ["Si", 0.1653, 0.8337, 0.0007], ["Si", 0.9944, 0.9914, 0.9997], ["Si", 0.1676, 0.3306, 0.9993], ["Si", 0.3371, 0.6671, 0.0015], ["Si", 0.3378, 0.1664, 0.9997], ["Si", 0.4996, 0.5054, 0.0014], ["Si", 0.6676, 0.8338, 0.9988], ["Si", 0.4992, 0.9968, 0.003], ["Si", 0.6665, 0.3298, 0.0018], ["Si", 0.8284, 0.6576, 0.9972], ["Si", 0.8288, 0.1631, 0.9999], ["C", 0.1697, 0.6689, 0.0133], ["C", 0.3327, 0.9994, 0.0139], ["C", 0.166, 0.1607, 0.0114], ["C", 0.3312, 0.4978, 0.0147], ["C", 0.5029, 0.8318, 0.0143], ["C", 0.5003, 0.3356, 0.0133], ["C", 0.6698, 0.6684, 0.0133], ["C", 0.833, 0.9988, 0.0129], ["C", 0.6658, 0.1649, 0.0149], ["C", 0.8367, 0.4976, 0.0116], ["C", 0.995, 0.8262, 0.013], ["C", 0.9988, 0.33, 0.0124], ["Si", 0.1671, 0.667, 0.0537], ["Si", 0.3328, 1.0, 0.0541], ["Si", 0.1664, 0.1653, 0.053], ["Si", 0.3327, 0.4995, 0.0541], ["Si", 0.501, 0.8325, 0.0542], ["Si", 0.4995, 0.3337, 0.0538], ["Si", 0.6679, 0.6678, 0.0535], ["Si", 0.8329, 0.9993, 0.0535], ["Si", 0.667, 0.1666, 0.0544], ["Si", 0.8346, 0.5003, 0.0531], ["Si", 0.9981, 0.8312, 0.0534], ["Si", 0.9995, 0.3327, 0.0531], ["C", 0.1667, 0.5, 0.0671], ["C", 0.3333, 0.8333, 0.0671], ["C", 0.1667, 1.0, 0.0671], ["C", 0.3333, 0.3333, 0.0671], ["C", 0.5, 0.6667, 0.0671], ["C", 0.5, 0.1667, 0.0671], ["C", 0.6667, 0.5, 0.0671], ["C", 0.8333, 0.8333, 0.0671], ["C", 0.6667, 1.0, 0.0671], ["C", 0.8333, 0.3333, 0.0671], ["C", 0.0, 0.6667, 0.0671], ["C", 0.0, 0.1667, 0.0671], ["Si", 0.1667, 0.5, 0.1075], ["Si", 0.3333, 0.8333, 0.1075], ["Si", 0.1667, 1.0, 0.1075], ["Si", 0.3333, 0.3333, 0.1075], ["Si", 0.5, 0.6667, 0.1075], ["Si", 0.5, 0.1667, 0.1075], ["Si", 0.6667, 0.5, 0.1075], ["Si", 0.8333, 0.8333, 0.1075], ["Si", 0.6667, 1.0, 0.1075], ["Si", 0.8333, 0.3333, 0.1075], ["Si", 0.0, 0.6667, 0.1075], ["Si", 0.0, 0.1667, 0.1075], ["C", 0.1667, 0.6667, 0.1209], ["C", 0.3333, 0.0, 0.1209], ["C", 0.1667, 0.1667, 0.1209], ["C", 0.3333, 0.5, 0.1209], ["C", 0.5, 0.8333, 0.1209], ["C", 0.5, 0.3333, 0.1209], ["C", 0.6667, 0.6667, 0.1209], ["C", 0.8333, 0.0, 0.1209], ["C", 0.6667, 0.1667, 0.1209], ["C", 0.8333, 0.5, 0.1209], ["C", 0.0, 0.8333, 0.1209], ["C", 0.0, 0.3333, 0.1209], ["Si", 0.1667, 0.6667, 0.1612], ["Si", 0.3333, 0.0, 0.1612], ["Si", 0.1667, 0.1667, 0.1612], ["Si", 0.3333, 0.5, 0.1612], ["Si", 0.5, 0.8333, 0.1612], ["Si", 0.5, 0.3333, 0.1612], ["Si", 0.6667, 0.6667, 0.1612], ["Si", 0.8333, 0.0, 0.1612], ["Si", 0.6667, 0.1667, 0.1612], ["Si", 0.8333, 0.5, 0.1612], ["Si", 0.0, 0.8333, 0.1612], ["Si", 0.0, 0.3333, 0.1612], ["C", 1.0, 0.5, 0.1745], ["C", 0.1667, 0.8333, 0.1745], ["C", 0.0, 0.0, 0.1745], ["C", 0.1667, 0.3333, 0.1745], ["C", 0.3333, 0.6667, 0.1745], ["C", 0.3333, 0.1667, 0.1745], ["C", 0.5, 0.5, 0.1745], ["C", 0.6667, 0.8333, 0.1745], ["C", 0.5, 1.0, 0.1745], ["C", 0.6667, 0.3333, 0.1745], ["C", 0.8333, 0.6667, 0.1745], ["C", 0.8333, 0.1667, 0.1745], ["Si", 1.0, 0.5, 0.2149], ["Si", 0.1667, 0.8333, 0.2149], ["Si", 0.0, 0.0, 0.2149], ["Si", 0.1667, 0.3333, 0.2149], ["Si", 0.3333, 0.6667, 0.2149], ["Si", 0.3333, 0.1667, 0.2149], ["Si", 0.5, 0.5, 0.2149], ["Si", 0.6667, 0.8333, 0.2149], ["Si", 0.5, 1.0, 0.2149], ["Si", 0.6667, 0.3333, 0.2149], ["Si", 0.8333, 0.6667, 0.2149], ["Si", 0.8333, 0.1667, 0.2149], ["C", 0.1667, 0.6667, 0.2284], ["C", 0.3333, 0.0, 0.2284], ["C", 0.1667, 0.1667, 0.2284], ["C", 0.3333, 0.5, 0.2284], ["C", 0.5, 0.8333, 0.2284], ["C", 0.5, 0.3333, 0.2284], ["C", 0.6667, 0.6667, 0.2284], ["C", 0.8333, 0.0, 0.2284], ["C", 0.6667, 0.1667, 0.2284], ["C", 0.8333, 0.5, 0.2284], ["C", 0.0, 0.8333, 0.2284], ["C", 0.0, 0.3333, 0.2284], ["H", 0.1667, 0.6667, 0.2512], ["H", 0.3333, 0.0, 0.2512], ["H", 0.1667, 0.1667, 0.2512], ["H", 0.3333, 0.5, 0.2512], ["H", 0.5, 0.8333, 0.2512], ["H", 0.5, 0.3333, 0.2512], ["H", 0.6667, 0.6667, 0.2512], ["H", 0.8333, 0.0, 0.2512], ["H", 0.6667, 0.1667, 0.2512], ["H", 0.8333, 0.5, 0.2512], ["H", 0.0, 0.8333, 0.2512], ["H", 0.0, 0.3333, 0.2512], ["O", 0.8212, 0.1675, 0.6188], ["O", 0.9941, 0.3193, 0.7715], ["O", 0.628, 0.8707, 0.8067], ["Si", 0.3484, 0.8441, 0.6314], ["O", 0.7782, 0.1518, 0.9092], ["N", 0.9569, 0.8671, 0.9167], ["O", 0.6207, 0.6213, 0.6679], ["Si", 0.5152, 0.2494, 0.9456], ["O", 0.1619, 0.7069, 0.6981], ["Ta", 0.8263, 0.3284, 0.6468], ["O", 0.8838, 0.1693, 0.6679], ["N", 0.8102, 0.652, 0.9594], ["Si", 0.8255, 0.8148, 0.9448], ["Si", 0.9023, 0.3527, 0.7475], ["N", 0.1789, 0.3417, 0.9634], ["O", 0.1036, 0.9465, 0.8603], ["O", 0.4495, 0.984, 0.8714], ["Si", 0.924, 0.2721, 0.8937], ["O", 0.8854, 0.2412, 0.7219], ["Ta", 0.5895, 0.115, 0.8464], ["N", 0.005, 0.037, 0.6207], ["O", 0.3274, 0.7165, 0.8189], ["O", 0.5061, 0.872, 0.9155], ["Si", 0.5131, 0.6581, 0.9451], ["O", 0.6608, 0.6728, 0.922], ["Si", 0.5369, 0.5807, 0.7506], ["O", 0.3551, 0.6679, 0.9664], ["N", 0.667, 0.8316, 0.9594], ["O", 0.6819, 0.8656, 0.6194], ["O", 0.5452, 0.3927, 0.9285], ["O", 0.3936, 0.7048, 0.707], ["Ta", 0.1408, 0.9338, 0.9318], ["O", 0.4721, 0.1704, 0.7523], ["Si", 0.7797, 0.4422, 0.8723], ["O", 0.2438, 0.2663, 0.8551], ["O", 0.4875, 0.4918, 0.6205], ["O", 0.785, 0.5091, 0.9041], ["O", 0.3893, 0.9549, 0.7154], ["O", 0.9782, 0.5138, 0.7333], ["O", 0.3777, 0.861, 0.6647], ["O", 0.5067, 0.0456, 0.8131], ["O", 0.9696, 0.9582, 0.9645], ["O", 0.5376, 0.1411, 0.925], ["O", 0.0476, 0.5173, 0.9644], ["O", 0.8855, 0.3709, 0.8727], ["O", 0.4674, 0.3349, 0.6674], ["Ta", 0.823, 0.9914, 0.8171], ["Si", 0.1742, 0.3282, 0.8308], ["O", 0.859, 0.8579, 0.8343], ["O", 0.0437, 0.7966, 0.8029], ["O", 0.5049, 0.5333, 0.9672], ["Ta", 0.6378, 0.0399, 0.9385], ["O", 0.744, 0.4646, 0.6625], ["Si", 0.1637, 0.1805, 0.6348], ["O", 0.3615, 0.1674, 0.9638], ["O", 0.0167, 0.181, 0.8226], ["O", 0.7971, 0.1422, 0.9653], ["O", 0.1721, 0.3233, 0.6195], ["O", 0.6846, 0.3187, 0.6187], ["O", 0.9159, 0.6699, 0.6952], ["O", 0.4865, 0.987, 0.6178], ["Si", 0.4264, 0.0018, 0.7486], ["Ta", 0.0255, 0.2179, 0.7006], ["O", 0.1069, 0.6858, 0.8489], ["O", 0.5735, 0.4562, 0.7624], ["Ta", 0.1887, 0.4878, 0.9425], ["O", 0.2419, 0.8591, 0.9096], ["O", 0.4358, 0.5037, 0.7232], ["O", 0.3792, 0.5728, 0.9228], ["O", 0.4587, 0.6538, 0.7702], ["Si", 0.3314, 0.8091, 0.6968], ["O", 0.1995, 0.8385, 0.6204], ["Ta", 0.9873, 0.7655, 0.8404], ["O", 0.7483, 0.0869, 0.8432], ["Ta", 0.8785, 0.8921, 0.7443], ["O", 0.8464, 0.8771, 0.6679], ["N", 0.8529, 0.6844, 0.6228], ["O", 0.9581, 0.449, 0.6777], ["O", 0.0313, 0.856, 0.7504], ["N", 0.8926, 0.0104, 0.7769], ["O", 0.1747, 0.071, 0.7846], ["Si", 0.1502, 0.9096, 0.7772], ["O", 0.132, 0.2094, 0.7377], ["O", 0.1664, 0.418, 0.7064], ["O", 0.3512, 0.5022, 0.668], ["O", 0.5501, 0.9599, 0.7581], ["O", 0.2261, 0.1241, 0.9118], ["Ta", 0.124, 0.1112, 0.8791], ["O", 0.5025, 0.9909, 0.9686], ["Si", 0.9983, 0.5782, 0.7009], ["Ta", 0.8166, 0.6811, 0.661], ["O", 0.0606, 0.3894, 0.9114], ["O", 0.6546, 0.3168, 0.967], ["O", 0.3198, 0.702, 0.8764], ["O", 0.1687, 0.4653, 0.8442], ["O", 0.8287, 0.5815, 0.851], ["Si", 0.3363, 0.5342, 0.7011], ["O", 0.2483, 0.3565, 0.7998], ["O", 0.6245, 0.3652, 0.7136], ["O", 0.3425, 0.6971, 0.6192], ["O", 0.981, 0.1629, 0.8809], ["N", 0.294, 0.8856, 0.7715], ["Si", 0.6088, 0.3319, 0.6796], ["O", 0.917, 0.0095, 0.7135], ["O", 0.6491, 0.2101, 0.6709], ["O", 0.1607, 0.8493, 0.9658], ["O", 0.2957, 0.1625, 0.6208], ["O", 0.9732, 0.4668, 0.6204], ["O", 0.6961, 0.7229, 0.7434], ["Si", 0.3761, 0.8511, 0.8943], ["Ta", 0.4515, 0.8164, 0.7871], ["Si", 0.7017, 0.5438, 0.9299], ["O", 0.1377, 0.1852, 0.669], ["Si", 0.6059, 0.3338, 0.7474], ["O", 0.6323, 0.308, 0.8583], ["Ta", 0.8376, 0.0024, 0.642], ["Si", 0.4799, 0.4838, 0.6545], ["O", 0.7491, 0.3332, 0.76], ["Ta", 0.0967, 0.2045, 0.7757], ["Si", 0.2311, 0.64, 0.8468]]}, "definitions": "The barrier for holes is the channel's valence edge less the insulator's, and that for electrons is the insulator's conduction edge less the channel's. By our own rule, the glass's valence edge passes over one filled level for every 20 anions, which in oxides usually puts it 0.2 to 0.7 eV under the highest, and with nitrogen can put it further. Its conduction edge passes over up to as many empty levels that are spread over fewer than ten atoms.", "run_times": ["r²SCAN and HSE06 on the channel's crystal (8 atoms): 8 s on 16 vCPUs (Intel Xeon).", "melt, quench and vibrations of the glass with PET-MAD, 6 runs (108 atoms): 1,920 to 2,164 s each on 4 vCPUs (AMD EPYC).", "r²SCAN relaxation of the glass in the DFT code, 6 runs (108 atoms): 183 to 544 s each on 16 vCPUs (AMD EPYC, Intel Xeon).", "levels of the glass in the DFT code, once with HSE06 and twice with dielectric-dependent PBE0, 6 runs (108 atoms): 189 to 518 s each on 16 vCPUs (AMD EPYC, Intel Xeon).", "melt and quench of the insulator on the channel with PET-MAD, 10 runs (288 atoms): 819 to 2,105 s each on 16 vCPUs (AMD EPYC, Intel Xeon).", "r²SCAN relaxation of the stack in the DFT code, 10 runs (384 atoms): 202 to 443 s each on 16 vCPUs (AMD EPYC, Intel Xeon)."]}